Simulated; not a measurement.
{"formula": "MgSiF6", "space_group": "Fm-3m", "property": "band gap", "method": {"name": "HSE06, without phonons or spin–orbit coupling, but for the values that name the coupling", "program": "dft"}, "caution": "The crystal's structure or ground state is in some doubt; see the notes after the results.", "structure": {"cell": {"a": 7.315}, "sites": [["Mg", "4a", 0, 0, 0], ["Si", "4b", 0.5, 0.5, 0.5], ["F", "24e", 0.2694, 0, 0]], "relaxed_in": "r²SCAN", "starting_structure": "a guess, made by putting other elements into a structure that a learned potential had relaxed, and scaling its cell"}, "values": {"band_gap_eV": 10.02, "gap_type": "direct", "valence_top_at": "Γ", "conduction_bottom_at": "Γ", "least_direct_gap_eV": 10.02, "band_gap_with_spin_orbit_eV": 10.01}, "ground_state": {"method": "r²SCAN", "program": "dft", "energy_above_hull_meV_per_atom": 9, "band_gap_eV": 8.56, "magnetic_order": "none"}, "notes_on_the_results": {"notes": ["The gap with spin–orbit coupling is HSE06's, less the 0.01 eV that the coupling takes from the gap in r²SCAN on this structure.", "The remaining notes are on the crystal's structure and ground state.", "The crystal lies 9 meV per atom above another structure of this formula, one built by analogy with a form of MgSnF₆, in space group R-3."], "on_the_method": {"known_error": "In our tests on 19 halides to which it gave over 6 eV, HSE06 was 2 eV narrower than the measured gap on average."}}, "run_times": {"this_property": ["HSE06 single point (8 atoms, 4×4×4 k-mesh): 7 s on 16 vCPUs (Intel Xeon).", "r²SCAN+SOC single point with band energies (8 atoms, 5×5×5 k-mesh, with a search for the band edges over many further k-points): 8 s on 16 vCPUs (AMD EPYC).", "Together these used 4.0 vCPU-minutes.", "Of these, the runs added for a study of the band edges with spin–orbit coupling (methods run: r²SCAN+SOC) used 2.1 vCPU-minutes.", "A calculation may also rest on runs that weren't added for it."]}}